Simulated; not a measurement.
{"title": "H₂O(g) + H* → OH* + H₂(g), at a surface In atom on H-covered InN(0001)", "sort": "exchange with a surface group", "process": "epitaxy on InN from the vapour, or its doping, pretreatment or contamination", "equation": "H₂O(g) + H* → OH* + H₂(g)", "surface": "H-covered InN(0001): the face that ends in In. Three top atoms in four bear H. The site is two neighbouring top atoms (In and In), which each bear H. The step takes place at the first of those two atoms. In the equation, * marks a group on the surface.", "molecules": ["water"], "series": [{"series": "exchange with a surface group, as the crystal changes (reaction: H₂O(g) + H* → OH* + H₂(g); face: (0001); cover of the other sites: H; other atom's group: H)", "what_changes": "the crystal", "here": "InN, at a surface In atom, with one top atom in four uncovered"}, {"series": "exchange with a surface group, as the reaction changes (crystal: InN; face: (0001); cover of the other sites: H; other atom's group: H; at a surface In atom, with one top atom in four uncovered)", "what_changes": "the reaction", "here": "H₂O(g) + H* → OH* + H₂(g)"}], "method": {"slab": "The slab has 8 atomic layers, and was built at the bulk's r²SCAN+rVV10 lattice constants. Its lowest two layers are held, as is the underside's ending of H on three dangling bonds in four and BF₃ on the fourth. The top's reconstruction and cover were chosen, and weren't tested against others. For this record DFT relaxed all but the 45 held atoms of the slab's 126 (In₄₈B₃N₄₈H₁₈F₉), in a periodic cell of 12.25 by 12.25 Å at 120° (1.30 nm²) that is 27.5 Å high.", "dft": "Plane-wave PAW DFT in our DFT code, with a cutoff of 570 eV (around which the plane waves fade out), a 2×2 mesh of k-points shifted from Γ by 0.5 and 0.5 of a step, Gaussian smearing of 0.02 eV and a dipole correction. Each gas is one molecule in a box, at the same cutoff. Structures were converged on r²SCAN+rVV10's own forces, to 0.03 eV/Å unless a doubt says otherwise, by our optimiser, in which a learned potential only chooses the next point. Each energy is then a single point with a search for lower electronic states, magnetic ones included. The values in HSE06-D3(BJ), rev-vdW-DF2, RPBE and ωB97M-V are such single points on r²SCAN+rVV10's structures, and not those methods' own minima or saddles. RPBE has no dispersion term, so can put a state that dispersion binds, as it does a large adsorbed molecule, far too high.", "search": "Paths were searched with the potential PET-MAD (PET-MAD-S 1.6, learned from r²SCAN without spin), with D3(BJ) added. From 1 choice of reacting atoms it relaxed 112 poses with the bonds half made, tried to climb from 16 of them to saddles, and drove the bonds from 10 other starts, and found 21 paths, repeats included. 2 of the lowest paths were then tried in DFT. The record gives one that runs downhill from the gas if there is one, and otherwise the lowest, preferring those without side reactions. Each saddle has a negative curvature in DFT, and was followed down on both sides. A lower path, or another reaction altogether, may exist. Any barrier between the gas and the path's start wasn't searched for in DFT.", "zero_point_terms": "They are harmonic, from the vibrations of 8 atoms at and around the reacting bonds, with all the others held. Each is for r²SCAN+rVV10's own states, and needn't suit a method whose value is between others.", "warnings": "The optimiser's points go through the program's interface for dynamics, which can warn of a trajectory's energy whenever the search jumps to an unrelated structure. A real change of electronic state at a given structure shows against its single point, and is then listed as a doubt."}, "known_errors": ["This sort of step hasn't been checked against measurements. Where 17 of our saddles' energies from the gas were set against experiments, mostly for small molecules on silicon and metals, r²SCAN+rVV10 was off by 0.38 eV on average (70% of their mean size), and too low in 16. On the same structures the error was 0.30 eV (55%) in rev-vdW-DF2, 0.28 eV (51%) in RPBE.", "In 94 random steps of this kind, a second search with two to four times the tries found a path more than 0.1 eV lower, or one with no barrier, in 6, where barriers averaged 1.0 eV. Six slower ones hadn't ended, and neither search can find a mechanism that wasn't among its routes.", "On our structures, mostly of non-metals, VASP's single points repeated 133 of r²SCAN+rVV10's barriers to 0.008 eV on average (1% of their mean size), and 159 reaction energies to 0.012 eV (1%). A finer k-mesh moved such values by under 0.01 eV on average (under 1%), and by 0.17 eV at most.", "Energies are electronic ones, extrapolated to no smearing, with no zero-point, thermal or entropy terms and no spin–orbit coupling. They hold for this slab and coverage, and the slab's size wasn't varied for this case."], "reacting_bonds": {"site_and_mechanism": "the molecule's H atom bonds to the surface group's H atom, and the rest of the molecule stays on the surface", "bonds_to_form": ["H128–H125"], "bonds_to_break": ["O127–H128", "In6–H125"], "pairs_that_the_search_drew_together": ["O127–In6"]}, "outcome": "One saddle was found on the path.", "values": [{"quantity": "barrier", "definition": "The energy of the saddle less that of the path's start.", "eV": {"r²SCAN+rVV10": 0.68, "HSE06-D3(BJ)": 0.79, "rev-vdW-DF2": 0.62, "RPBE": 0.63, "ωB97M-V": 0.84}, "agreement": "The slab's 4 methods with dispersion span 0.22 eV, or 32% of r²SCAN+rVV10's value.", "zero_point_term_to_add_eV": {"r²SCAN+rVV10": -0.1}}, {"quantity": "saddle's energy from the gas", "definition": "The energy of the saddle less that of the reactants apart. It's negative where the saddle lies below the gas's level.", "eV": {"r²SCAN+rVV10": -0.48, "HSE06-D3(BJ)": -0.32, "rev-vdW-DF2": -0.34, "RPBE": 0.07, "ωB97M-V": -0.34}, "agreement": "The slab's 4 methods with dispersion agree on the sign, and span 0.16 eV, or 33% of r²SCAN+rVV10's value. RPBE, without dispersion, has the opposite sign to r²SCAN+rVV10.", "zero_point_term_to_add_eV": {"r²SCAN+rVV10": 0.0}}, {"quantity": "reverse barrier", "definition": "The energy of the saddle less that of the path's end.", "eV": {"r²SCAN+rVV10": 0.26, "HSE06-D3(BJ)": 0.21, "rev-vdW-DF2": 0.25, "RPBE": 0.27, "ωB97M-V": 0.31}, "agreement": "The slab's 4 methods with dispersion span 0.10 eV, or 38% of r²SCAN+rVV10's value.", "zero_point_term_to_add_eV": {"r²SCAN+rVV10": 0.04}}, {"quantity": "adsorption energy", "definition": "The energy of the path's start less that of the reactants apart. It's negative where the gas binds, before it reacts. Only places near the reacting sites were searched.", "eV": {"r²SCAN+rVV10": -1.17, "HSE06-D3(BJ)": -1.11, "rev-vdW-DF2": -0.96, "RPBE": -0.56, "ωB97M-V": -1.18}, "agreement": "The slab's 4 methods with dispersion agree on the sign, and span 0.22 eV, or 19% of r²SCAN+rVV10's value. RPBE, without dispersion, has the same sign as r²SCAN+rVV10.", "zero_point_term_to_add_eV": {"r²SCAN+rVV10": 0.1}}, {"quantity": "reaction energy", "definition": "The energy of the products apart less that of the reactants apart. It's negative where the step releases energy. The surface after was relaxed from this path's end, and may not be in its lowest form.", "eV": {"r²SCAN+rVV10": -0.66, "HSE06-D3(BJ)": -0.42, "rev-vdW-DF2": -0.54, "RPBE": -0.28, "ωB97M-V": -0.54}, "agreement": "The slab's 4 methods with dispersion agree on the sign, and span 0.24 eV, or 36% of r²SCAN+rVV10's value. RPBE, without dispersion, has the same sign as r²SCAN+rVV10.", "zero_point_term_to_add_eV": {"r²SCAN+rVV10": -0.1}}, {"quantity": "reaction energy before anything leaves", "definition": "The energy of the path's end less that of the reactants apart.", "eV": {"r²SCAN+rVV10": -0.75, "HSE06-D3(BJ)": -0.53, "rev-vdW-DF2": -0.59, "RPBE": -0.2, "ωB97M-V": -0.65}, "agreement": "The slab's 4 methods with dispersion agree on the sign, and span 0.22 eV, or 29% of r²SCAN+rVV10's value. RPBE, without dispersion, has the same sign as r²SCAN+rVV10.", "zero_point_term_to_add_eV": {"r²SCAN+rVV10": -0.04}}, {"quantity": "desorption energy of what leaves", "definition": "The energy of the products apart less that of the path's end. It includes the surface's relaxation afterwards, and no barrier to it was searched for.", "eV": {"r²SCAN+rVV10": 0.09, "HSE06-D3(BJ)": 0.11, "rev-vdW-DF2": 0.05, "RPBE": -0.08, "ωB97M-V": 0.11}, "agreement": "The slab's 4 methods with dispersion agree on the sign, and span 0.06 eV. RPBE, without dispersion, has the opposite sign to r²SCAN+rVV10.", "zero_point_term_to_add_eV": {"r²SCAN+rVV10": -0.06}}], "rate_constants": {"about": "log₁₀ of rates in s⁻¹ over one saddle at one site, by harmonic transition-state theory. Each takes its method's energies, and r²SCAN+rVV10's quantum vibrations of the atoms that the zero-point terms cover, with those under 50 cm⁻¹ raised to that. The spread is that of the methods with dispersion. It isn't the whole error, since tunnelling, other paths, anharmonic motion and the other atoms' entropy are left out. None is given where a barrier is too low for the theory, or from a molecule that the method binds by under 3kT. They haven't been checked against measurements, and aren't rates of growth or etching.", "tables": [{"of": "From the gas over the saddle. It's for a free site and an ideal gas at 1 Torr, and holds while adsorbed molecules mostly desorb again. None is given where they would mostly fill the site.", "rates": [{"celsius": 550, "log10_per_second": {"r²SCAN+rVV10": null, "HSE06-D3(BJ)": 4.7, "rev-vdW-DF2": 4.8, "RPBE": 2.3, "ωB97M-V": 4.8}}, {"celsius": 700, "log10_per_second": {"r²SCAN+rVV10": null, "HSE06-D3(BJ)": 4.5, "rev-vdW-DF2": 4.6, "RPBE": 2.4, "ωB97M-V": 4.5}}]}, {"of": "From the path's start over the saddle. The molecule can desorb instead, so this doesn't rank gases by how readily they react.", "rates": [{"celsius": 400, "log10_per_second": {"r²SCAN+rVV10": 8.3, "HSE06-D3(BJ)": 7.6, "rev-vdW-DF2": 8.8, "RPBE": 8.7, "ωB97M-V": 7.1}, "spread_in_decades": 1.7}, {"celsius": 550, "log10_per_second": {"r²SCAN+rVV10": 9.2, "HSE06-D3(BJ)": 8.5, "rev-vdW-DF2": 9.6, "RPBE": 9.5, "ωB97M-V": 8.2}, "spread_in_decades": 1.4}, {"celsius": 700, "log10_per_second": {"r²SCAN+rVV10": 9.8, "HSE06-D3(BJ)": 9.2, "rev-vdW-DF2": 10.1, "RPBE": 10.0, "ωB97M-V": 8.9}, "spread_in_decades": 1.2}]}]}, "states": {"about": "All of these are r²SCAN+rVV10's, unless a key names another method. An atom's number is its place in the cell, and a bonded neighbour is any atom within about 1.3 times the sum of the covalent radii, which at a saddle can be a mere contact. Energies count from the surface before the step, with any arriving gas far away. An imaginary wavenumber is from DFT's curvature along a direction that the optimiser's model gave, so its size is a lower limit. Stiff vibrations are the harmonic ones above 1300 cm⁻¹, of the atoms around the reacting bonds alone. A slab's gap and edges are those of the whole thin slab at its k-points, surface states and underside included, so they aren't the material's own. Those points omit Γ, so they can overstate even the slab's gap, and serve only to compare states. Where a molecule has no bound empty level, its LUMO is a state of its box. The dipole is the whole cell's, and is positive where its positive end is on top.", "in_order": [{"state": "the surface before the step", "is": "a minimum", "lengths_Å": {"In6–H125": 1.73}, "stiff_vibrations_per_cm": [1778], "bonded_neighbours_Å": {"In6": "H125 1.73, N17 2.18, N16 2.20, N20 2.20", "H125": "In6 1.73"}, "bader_charges_e": {"In6": 1.39, "H125": -0.34}, "gap_eV": {"r²SCAN+rVV10": 1.37, "HSE06-D3(BJ)": 1.99}, "band_edges_from_the_vacuum_eV": {"r²SCAN+rVV10": {"highest_filled": -6.63, "lowest_empty": -5.27}, "HSE06-D3(BJ)": {"highest_filled": -7.07, "lowest_empty": -5.08}}, "dipole_e_Å": 0.76}, {"state": "the arriving gas", "is": "a molecule of H₂O", "lengths_Å": {"O127–H128": 0.96}, "stiff_vibrations_per_cm": [1642, 3812, 3915], "bonded_neighbours_Å": {"O127": "H128 0.96, H129 0.96", "H128": "O127 0.96"}, "bader_charges_e": {"O127": -1.14, "H128": 0.57}, "homo_lumo_gap_eV": {"r²SCAN+rVV10": 7.22, "HSE06-D3(BJ)": 7.97}}, {"state": "the path's start", "is": "a minimum", "energy_eV": -1.17, "lengths_Å": {"H128–H125": 1.95, "O127–H128": 0.98, "In6–H125": 1.76, "O127–In6": 3.63}, "stiff_vibrations_per_cm": [1627, 1669, 3547, 3725], "bonded_neighbours_Å": {"In6": "H125 1.76, N17 2.18, N20 2.18, N16 2.19", "H125": "In6 1.76", "O127": "H129 0.97, H128 0.98, In1 2.30", "H128": "O127 0.98"}, "bader_charges_e": {"In6": 1.42, "H125": -0.39, "O127": -1.2, "H128": 0.61, "sum over the atoms from the gas": 0.03}, "gap_eV": {"r²SCAN+rVV10": 1.38, "HSE06-D3(BJ)": 2.01}, "dipole_e_Å": 1.0, "other_bonds_since_the_reactants": "In1–O127 formed"}, {"state": "the saddle", "is": "a saddle", "energy_eV": -0.48, "lengths_Å": {"H128–H125": 0.82, "O127–H128": 1.66, "In6–H125": 2.13, "O127–In6": 3.37}, "angles_deg": {"O127–H128–H125": 176, "In6–H125–H128": 96}, "imaginary_wavenumber_per_cm": 241, "stiff_vibrations_per_cm": [3158, 3818], "bonded_neighbours_Å": {"In6": "N16 2.11, N17 2.12, N20 2.14, H125 2.13", "H125": "H128 0.82, In6 2.13", "O127": "H129 0.96, In1 2.07", "H128": "H125 0.82"}, "bader_charges_e": {"In6": 1.53, "H125": -0.23, "O127": -1.22, "H128": 0.25}, "gap_eV": {"r²SCAN+rVV10": 1.37, "HSE06-D3(BJ)": 2.0}, "dipole_e_Å": 0.88, "other_bonds_since_the_reactants": "In1–O127 formed"}, {"state": "the path's end", "is": "a minimum", "energy_eV": -0.75, "lengths_Å": {"H128–H125": 0.75, "O127–H128": 2.64, "In6–H125": 2.91, "O127–In6": 2.24}, "stiff_vibrations_per_cm": [3765, 4343], "bonded_neighbours_Å": {"In6": "N16 2.13, N17 2.14, N20 2.18, O127 2.24", "H125": "H128 0.75", "O127": "H129 0.97, In1 2.21, In6 2.24", "H128": "H125 0.75"}, "bader_charges_e": {"In6": 1.62, "H125": -0.01, "O127": -1.26, "H128": 0.01}, "gap_eV": {"r²SCAN+rVV10": 1.36, "HSE06-D3(BJ)": 1.98}, "dipole_e_Å": 0.98, "other_bonds_since_the_reactants": "In1–O127 formed"}, {"state": "the surface after the step", "is": "a minimum", "lengths_Å": {"O127–In6": 2.22}, "stiff_vibrations_per_cm": [3782], "bonded_neighbours_Å": {"In6": "N16 2.13, N17 2.14, N20 2.18, O127 2.22", "O127": "H129 0.96, In6 2.22, In1 2.23"}, "bader_charges_e": {"In6": 1.61, "O127": -1.26}, "gap_eV": {"r²SCAN+rVV10": 1.35, "HSE06-D3(BJ)": 1.98}, "band_edges_from_the_vacuum_eV": {"r²SCAN+rVV10": {"highest_filled": -6.38, "lowest_empty": -5.03}, "HSE06-D3(BJ)": {"highest_filled": -6.82, "lowest_empty": -4.84}}, "dipole_e_Å": 0.95, "other_bonds_since_the_reactants": "In1–O127 formed"}, {"state": "the leaving gas", "is": "a molecule of H₂", "lengths_Å": {"H128–H125": 0.74}, "stiff_vibrations_per_cm": [4435], "bonded_neighbours_Å": {"H125": "H128 0.74", "H128": "H125 0.74"}, "bader_charges_e": {"H125": 0.0, "H128": 0.0}, "homo_lumo_gap_eV": {"r²SCAN+rVV10": 10.91, "HSE06-D3(BJ)": 11.49}}]}, "structures": {"about": "Positions in Å of the reacting groups and the atoms that hold them, with the vacuum along +z. The slab is periodic in its plane, so two bonded atoms may be printed a cell apart. The minima and saddles are r²SCAN+rVV10's.", "the path's start": "In1 4.08 0.01 17.03; In6 4.07 3.52 17.35; N16 5.13 1.79 16.53; N17 2.04 3.54 16.57; N20 5.12 5.27 16.58; H125 4.10 3.31 19.09; O127 3.87 0.45 19.28; H128 4.07 1.40 19.44; H129 2.97 0.32 19.60", "the saddle": "In1 4.07 0.02 17.21; In6 4.08 3.48 17.05; N16 5.17 1.76 16.50; N17 2.02 3.52 16.57; N20 5.12 5.29 16.58; H125 4.09 3.29 19.17; O127 3.99 0.82 19.11; H128 4.05 2.48 19.18; H129 3.38 0.42 19.74", "the path's end": "In1 4.07 0.13 17.14; In6 4.06 3.37 17.16; N16 5.24 1.77 16.39; N17 2.01 3.53 16.57; N20 5.09 5.22 16.64; H125 4.43 4.71 19.72; O127 3.77 1.72 18.65; H128 4.20 4.01 19.88; H129 3.11 1.69 19.35"}, "run_times": ["relaxations with the learned potential PET-MAD and D3(BJ) (126 atoms): 32 s on 8 vCPUs (Intel Xeon).", "search for the step's paths with the learned potential PET-MAD and D3(BJ) (129 atoms): 1,961 s on 16 vCPUs (AMD EPYC).", "r²SCAN+rVV10 relaxation in our DFT code, with the learned potential PET-MAD choosing the steps, 4 runs (126 to 129 atoms): 80 to 196 s each on 16 vCPUs (AMD EPYC, AMD EPYC 9755, Intel Xeon).", "r²SCAN+rVV10 single point in our DFT code, with a search for lower electronic states, 7 runs (126 to 129 atoms): 181 to 603 s each on 16 vCPUs (AMD EPYC, Intel Xeon).", "r²SCAN+rVV10 relaxation of a molecule in our DFT code, with the learned potential PET-MAD choosing the steps, 2 runs (2 to 3 atoms): 20 to 30 s each on 8 vCPUs (AMD EPYC, Intel Xeon).", "r²SCAN+rVV10 single point of a molecule in our DFT code, with a search for lower electronic states, 2 runs (2 to 3 atoms): 17 to 51 s each on 8 vCPUs (AMD EPYC, Intel Xeon).", "r²SCAN+rVV10 search for saddles and their ends in our DFT code, with the learned potential PET-MAD choosing the steps (129 atoms): 1,196 s on 16 vCPUs (AMD EPYC).", "rev-vdW-DF2 single point of a molecule in our DFT code, with a search for lower electronic states, 2 runs (2 to 3 atoms): 15 to 19 s each on 8 vCPUs (AMD EPYC).", "RPBE single point of a molecule in our DFT code, with a search for lower electronic states, 2 runs (2 to 3 atoms): 8 to 12 s each on 8 vCPUs (AMD EPYC).", "HSE06-D3(BJ) single point of a molecule in our DFT code, with a search for lower electronic states, 2 runs (2 to 3 atoms): 15 to 17 s each on 8 vCPUs (AMD EPYC).", "ωB97M-V single point of a molecule in our DFT code, with a search for lower electronic states, 2 runs (2 to 3 atoms): 42 to 63 s each on 8 vCPUs (AMD EPYC, Intel Xeon).", "rev-vdW-DF2 single point in our DFT code, with a search for lower electronic states (126 atoms): 184 s on 16 vCPUs (Intel Xeon).", "RPBE single point in our DFT code, with a search for lower electronic states (126 atoms): 194 s on 16 vCPUs (Intel Xeon).", "HSE06-D3(BJ) single point in our DFT code, with a search for lower electronic states (126 atoms): 1,958 s on 16 vCPUs (Intel Xeon).", "ωB97M-V single point in our DFT code, with a search for lower electronic states (126 atoms): 76 s on one H100.", "rev-vdW-DF2 single points on 4 structures in our DFT code, with a search for lower electronic states (129 atoms): 482 s on 16 vCPUs (AMD EPYC).", "RPBE single points on 4 structures in our DFT code, with a search for lower electronic states (129 atoms): 629 s on 16 vCPUs (AMD EPYC).", "HSE06-D3(BJ) single points on 4 structures in our DFT code, with a search for lower electronic states (129 atoms): 15,244 s on 16 vCPUs (Intel Xeon).", "a run of our DFT code that needed more memory (127 atoms): 1,208 s on 16 vCPUs (AMD EPYC).", "ωB97M-V single points on 4 structures in our DFT code, with a search for lower electronic states (129 atoms): 353 s on one H100.", "r²SCAN+rVV10 force constants by finite differences in our DFT code, 5 runs (126 to 129 atoms): 609 to 3,310 s each on 16 vCPUs (AMD EPYC, Intel Xeon).", "r²SCAN+rVV10 force constants by finite differences in our DFT code, 2 runs (2 to 3 atoms): 30 to 47 s each on 8 vCPUs (AMD EPYC)."]}